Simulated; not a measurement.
{"formula": "Pd7Cu", "space_group": "Fm-3m", "property": "magnetic ground state among collinear orders", "method": {"name": "r²SCAN", "program": "dft", "known_error": "On metals with no moment on V to Ni or in an f shell in our tests, it told rightly whether a magnet has a net moment or is an antiferromagnet in 4 of 7, gave moments to 7 of 18 that have no magnetic order, and made weak magnets' moments several times too large."}, "notes": ["The moments are spins alone, and a site's is that within a sphere whose radius is about 0.4 of its atom's shortest bond.", "A label such as Pd1 counts that element's sites, in the structure's order."], "caution": "Some of these results are doubtful; see the notes after them.", "values": {"magnetic_order": "ferromagnetic", "kind_of_order_is_decided_in_this_method": false, "net_moment_μB_per_formula_unit": 1.78, "magnetisation_T": 0.18, "site_moments_μB": {"Pd1": 0.26, "Pd2": 0.27}, "spin_polarisation_at_fermi_level_percent": -25, "list_of_orders": [{"order": "parallel spins", "energy_meV_per_magnetic_atom": 0}, {"order": "no moments", "energy_meV_per_magnetic_atom": 13.1}]}, "structure": {"cell": {"a": 7.752}, "sites": [["Pd", "4a", 0, 0, 0], ["Pd", "24d", 0, 0.25, 0.25], ["Cu", "4b", 0.5, 0.5, 0.5]], "relaxed_in": "r²SCAN", "starting_structure": "a calculated one from the Alexandria database"}, "ground_state": {"method": "r²SCAN", "program": "dft", "energy_above_hull_meV_per_atom": 0}, "notes_on_the_results": {"notes": ["By their coarse meshes of k-points, the list's energies can be several meV off.", "The polarisation is averaged over about 0.1 eV, and is negative since it favours the minority spin.", "The magnetic order is undecided, since the lowest states are too close to rank with confidence. One of them has no moments, and the values are for another. DFT often gives a metal weak moments that the real one lacks, so this one's may not be real.", "This is the lowest state found from 12 collinear starts. The list's distances and energies, per Pd, are from rougher runs with fewer k-points, on the structure relaxed from parallel spins. With the full k-points, and relaxed only where that promised a gain, the best other state lies 3.6 meV per Pd higher."]}}